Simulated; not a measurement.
{"series": "The (100) twin boundary in monoclinic crystals", "what_changes": "the crystal", "about": "These values are gathered from the members' own records, and the series may have further members that aren't given here. A pair of members is compared in the methods that have both. The methods disagree on it if two put it in opposite orders, each by more than any stated margin, and it's otherwise too close to tell if one is within that margin. Signs are counted likewise. A percentage is null where the mean size is within the margin. Agreement between methods doesn't show that they're right.", "quantities": [{"quantity": "the boundary's energy, in J/m²", "methods_and_checks": ["DFT at 0 K in the DFT code, on the lowest form that a search with potentials found, but for any that was set aside. r²SCAN relaxed it, and HSE06 and PBEsol are single points, scaled to their own bulk volumes. The boundary has the crystal's own composition. The parted faces keep the boundary's repeat, with no larger reconstruction, and may keep part of the boundary. A larger repeat or a further search may find a weaker cut. Too few measurements could be compared to pass or fail our energies of oxides' boundaries. The mean error of r²SCAN was 0.83 J/m² for 2 loosely measured polycrystals, MgO and Al₂O₃ (45% of their size). Two or three ordered boundaries stood for each."], "members": [{"member": "HfO2", "note": "On average its cut runs about 3 Å to one side of the boundary's plane, so one face may keep most or all of the boundary.", "r²SCAN": 0.073, "HSE06": 0.071, "PBEsol": 0.066}, {"member": "ZrO2", "note": "On average its cut runs about 3 Å to one side of the boundary's plane, so one face may keep most or all of the boundary.", "r²SCAN": 0.066, "HSE06": 0.067, "PBEsol": 0.059}], "agreement": {"margin": 0.02, "all methods": {"on_each_member's_sign": {"agree": 2, "disagree": 0}, "on_each_pair's_order": {"agree": 0, "disagree": 0, "too_close_to_tell": 1}}, "HSE06 against r²SCAN": {"on_each_member's_sign": {"agree": 2, "disagree": 0}, "on_each_pair's_order": {"agree": 0, "disagree": 0, "too_close_to_tell": 1}, "mean_difference": -0.0005, "mean_absolute_difference_as_percent_of_the_mean_size": 2.2, "mean_absolute_difference_in_changes_between_members_as_percent_of_their_mean_size": null}, "PBEsol against r²SCAN": {"on_each_member's_sign": {"agree": 2, "disagree": 0}, "on_each_pair's_order": {"agree": 0, "disagree": 0, "too_close_to_tell": 1}, "mean_difference": -0.007, "mean_absolute_difference_as_percent_of_the_mean_size": 10.1, "mean_absolute_difference_in_changes_between_members_as_percent_of_their_mean_size": null}}}, {"quantity": "the work of separation, in J/m²", "methods_and_checks": ["DFT at 0 K in the DFT code, on the lowest form that a search with potentials found, but for any that was set aside. r²SCAN relaxed it, and HSE06 and PBEsol are single points, scaled to their own bulk volumes. The boundary has the crystal's own composition. The parted faces keep the boundary's repeat, with no larger reconstruction, and may keep part of the boundary. A larger repeat or a further search may find a weaker cut. Too few measurements could be compared to pass or fail our energies of oxides' boundaries. The mean error of r²SCAN was 0.83 J/m² for 2 loosely measured polycrystals, MgO and Al₂O₃ (45% of their size). Two or three ordered boundaries stood for each."], "members": [{"member": "HfO2", "note": "On average its cut runs about 3 Å to one side of the boundary's plane, so one face may keep most or all of the boundary.", "r²SCAN": 3.77, "HSE06": 3.55, "PBEsol": 3.51}, {"member": "ZrO2", "note": "On average its cut runs about 3 Å to one side of the boundary's plane, so one face may keep most or all of the boundary.", "r²SCAN": 3.38, "HSE06": 3.19, "PBEsol": 3.15}], "agreement": {"margin": 0.04, "all methods": {"on_each_member's_sign": {"agree": 2, "disagree": 0}, "on_each_pair's_order": {"agree": 1, "disagree": 0}}, "HSE06 against r²SCAN": {"on_each_member's_sign": {"agree": 2, "disagree": 0}, "on_each_pair's_order": {"agree": 1, "disagree": 0}, "mean_difference": -0.205, "mean_absolute_difference_as_percent_of_the_mean_size": 5.7, "mean_absolute_difference_in_changes_between_members_as_percent_of_their_mean_size": 7.7}, "PBEsol against r²SCAN": {"on_each_member's_sign": {"agree": 2, "disagree": 0}, "on_each_pair's_order": {"agree": 1, "disagree": 0}, "mean_difference": -0.245, "mean_absolute_difference_as_percent_of_the_mean_size": 6.9, "mean_absolute_difference_in_changes_between_members_as_percent_of_their_mean_size": 7.7}}}, {"quantity": "the excess volume, in Å³/Å²", "methods_and_checks": ["DFT at 0 K in the DFT code, on the lowest form that a search with potentials found, but for any that was set aside. r²SCAN relaxed it, and HSE06 and PBEsol are single points, scaled to their own bulk volumes. The boundary has the crystal's own composition. The parted faces keep the boundary's repeat, with no larger reconstruction, and may keep part of the boundary. A larger repeat or a further search may find a weaker cut. Too few measurements could be compared to pass or fail our energies of oxides' boundaries. The mean error of r²SCAN was 0.83 J/m² for 2 loosely measured polycrystals, MgO and Al₂O₃ (45% of their size). Two or three ordered boundaries stood for each."], "members": [{"member": "HfO2", "note": "On average its cut runs about 3 Å to one side of the boundary's plane, so one face may keep most or all of the boundary.", "r²SCAN": 0.02}, {"member": "ZrO2", "note": "On average its cut runs about 3 Å to one side of the boundary's plane, so one face may keep most or all of the boundary.", "r²SCAN": 0.01}]}]}